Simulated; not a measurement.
{"formula": "La2TiPd3Sb4", "space_group": "P-4m2", "property": "magnetocrystalline anisotropy and orbital moments", "method": {"name": "r²SCAN with spin–orbit coupling, in the projected form, by second variation, summed by tetrahedra", "program": "dft", "known_error": "On 20 ferromagnetic metals in our tests, given their measured structures and orders, it had the measured easy direction for 16 and the anisotropy constant within a factor of two for 10, but another order can reverse its sign. r²SCAN has no unique form for spins that can tilt. On 60 random magnets with small cells, in the DFT code but with smearing, older PAW data and coarser k-meshes, the spin–orbit part in its multicollinear form, which we trust less, differed from the projected form's by a median of 21%, and had the other sign for 6. In the projected form, second variation came within 10% of self-consistent runs for 56 of the 58 of those that had both."}, "notes": ["The anisotropy is for 0 K, and includes the dipolar energy. We haven't tested the orbital moments against measurements.", "An element's sites are numbered as they come in the structure.", "The remaining notes are on the crystal's structure and ground state.", "r²SCAN can give a metal moments that are too large, or that the real one lacks, and can choose the wrong order."], "values": {"anisotropy_constant_MJ_per_m3": -0.31, "anisotropy_energy_meV_per_magnetic_atom": -0.45, "easy_plane_at_right_angles_to": "c", "direction_is_clear_of_the_k_point_error": true, "spin_magnetisation_T": 0.09, "orbital_moments_μB": {"spins along c": {"La": -0.008, "Ti": -0.014, "Pd1": -0.004}, "spins along a": {"La": -0.009, "Ti": -0.045, "Pd1": 0.003}}}, "structure": {"cell": {"a": 4.553, "c": 11.292}, "sites": [["La", "2g", 0, 0.5, 0.2548], ["Ti", "1a", 0, 0, 0], ["Pd", "1b", 0.5, 0.5, 0], ["Pd", "2g", 0, 0.5, 0.6297], ["Sb", "1c", 0.5, 0.5, 0.5], ["Sb", "1d", 0, 0, 0.5], ["Sb", "2g", 0, 0.5, 0.8622]], "relaxed_in": "r²SCAN", "starting_structure": "a calculated one from the Alexandria database"}, "ground_state": {"method": "r²SCAN", "program": "dft", "energy_above_hull_meV_per_atom": 99, "magnetic_order": "ferromagnetic"}, "notes_on_the_results": {"notes": ["Spin–orbit coupling is added to the collinear state by second variation. In r²SCAN the spin moments within atomic spheres are La 0.12, Ti 1.10, Sb3 −0.04 μB.", "The spins lie in the plane at right angles to c. Along c they cost 0.45 meV per magnetic atom more, so K = −0.306 MJ/m³, to within about 0.032 from the k-points and how they are summed.", "In meV per magnetic atom, the energy along a less that along c is made of −0.43 from spin–orbit coupling in second variation with smearing, −0.01 from removing the smearing and +0.00 from the dipolar fields between the atoms (without a sample's shape). Half the change in each element's spin–orbit energy is La −0.06, Ti −0.07, Pd +0.07, Sb −0.37. That splits what two elements cause together equally between them, and would add up to the first part if second order were exact.", "Orbital moments are means over a site's atoms, projected on orthogonalised (Löwdin) atomic orbitals, in second variation, and positive where parallel to the atom's spin.", "The anisotropy field 2|K|/M would be 8.4 T, but no field, magnetic hardness or energy product is given as a value where μ₀M is under 0.2 T.", "The dipolar part is summed over the spin density of the run without spin–orbit coupling. It leaves out each atom's field on itself, taking an atom to be all the points that lie nearest to it.", "In its projected form, r²SCAN sees the spin density only along the direction that is being tested, so a tilt of the spins away from that direction has no exchange field.", "The finest k-mesh has 5,832 points. The directions' energies are summed on it by tetrahedra, which have no smearing but converge more slowly with the k-mesh. The density, the spin and orbital moments and the elements' shares have a Gaussian smearing of 0.1 eV. The PAW data and the cutoff, of 429 eV, are the defaults of the DFT code."]}, "run_times": {"this_property": ["r²SCAN single point (10 atoms, 216 k-points, spin-polarised): 39 s on 4 vCPUs (Intel Xeon).", "NumPy and SciPy, dipolar sum over the spin density: 7 s on 4 vCPUs (Intel Xeon).", "r²SCAN single point with force-theorem magnetic anisotropy, continued from the converged state, 2 runs (10 atoms, 216 k-points, spin-polarised): 6.0 min (1,728-point k-mesh for the non-self-consistent bands) and 13 min (5,832-point k-mesh for the non-self-consistent bands) on 4 vCPUs (Intel Xeon).", "Together these used 81 vCPU-minutes."]}}